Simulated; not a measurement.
{"formula": "SnSbF5", "space_group": "Pbcm", "property": "band gap", "method": {"name": "HSE06, without phonons or spin–orbit coupling, but for the values that name the coupling", "program": "dft", "known_error": "In our tests on ten ionic halides to which it gave 4 to 6 eV, HSE06 was 1.1 to 2.6 eV narrower than the measured band gap."}, "notes": ["The change that spin–orbit coupling makes to the gap is from HSE06 made self-consistent with it."], "caution": "The crystal's structure or ground state is in some doubt; see the notes after the results.", "values": {"band_gap_eV": 5.27, "gap_type": "direct", "valence_top_at": "Γ", "conduction_bottom_at": "Γ", "least_direct_gap_eV": 5.27, "band_gap_with_spin_orbit_eV": 5.23, "least_direct_gap_with_spin_orbit_eV": 5.23}, "structure": {"cell": {"a": 4.642, "b": 8.894, "c": 10.752}, "sites": [["Sn", "4c", 0.0116, 0.25, 0], ["Sb", "4d", 0.4537, 0.5211, 0.25], ["F", "4d", 0.1915, 0.693, 0.25], ["F", "8e", 0.1524, 0.0411, 0.615], ["F", "8e", 0.3649, 0.1672, 0.1094]], "relaxed_in": "r²SCAN+rVV10", "starting_structure": "a guess, made by putting other elements into another crystal's structure, and relaxing or resizing it with learned potentials"}, "ground_state": {"method": "r²SCAN+rVV10", "program": "dft", "energy_above_hull_meV_per_atom": 0, "band_gap_eV": 4.52, "band_gap_with_spin_orbit_eV": 4.49, "magnetic_order": "none"}, "notes_on_the_results": {"notes": ["The remaining notes are on the crystal's structure and ground state.", "Learned potentials relaxed some other structures of this formula and put them higher, and DFT didn't calculate them, so one may still be lower."]}, "run_times": {"this_property": ["HSE06 single point with band energies (28 atoms, 16 k-points, bands at 5 k-points): 37 s on 16 vCPUs (AMD EPYC).", "HSE06 single point (28 atoms, 8 k-points): 19 s on 16 vCPUs (AMD EPYC).", "HSE06+SOC single point (28 atoms, 8 k-points): 1.8 min on 16 vCPUs (AMD EPYC).", "Together these used 43 vCPU-minutes."]}}